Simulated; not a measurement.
{"film": "hydrogenated amorphous silicon carbonitride (SiCN:H) with 39% H", "gas": "N₂", "method": "Plane-wave PAW DFT in VASP 6.6.1, at Γ, in fixed periodic cells with one neutral molecule or atom of the gas. The learned potential PET-MAD-S 1.6, with D3, proposed the sites and paths, and chose the optimiser's steps. Any structure here was then relaxed on r²SCAN+rVV10's own forces, with a cutoff of 400 eV and VASP's standard PAW datasets for most non-metals. Those settings also gave the vibrations, and leave multiple bonds such as N₂'s about 1% too long. Energies are single points at those structures, with more accurate datasets and a cutoff of 600 eV, in r²SCAN+rVV10, rev-vdW-DF2, PBE0-D3(BJ) and r²SCAN. The last lacks long-range dispersion, and any of them may prefer another site or path than the first's. Spin is assumed to be absent. Energies have no zero-point or thermal term, unless they say so.", "cells": "The film is modelled by 5 periodic cells, with no surface, which were chosen from 12 for a low energy and a wide gap. Each was built from chosen groups, with no dangling bond, by Wooten, Winer and Weaire's bond switching on our own rough springs, at a chosen 1.9 g/cm³, so its chemistry is assumed, and a deposited film has more defects. The learned potential PET-MAD-S 1.6 then relaxed each, with or without a brief anneal, and kept whichever of 50 or more local disturbances lowered it, and r²SCAN+rVV10 relaxed it to zero stress. This case tried 5 of them, with their atoms relaxed again in VASP.", "check_against_measurements": "This case has no verdict of its own. r²SCAN+rVV10's medians, with zero-point energy, were compared with measurements by marks that were set beforehand. For He, Ne, H₂, O₂, Ar and N₂ in plain, melt-quenched amorphous SiO₂ they're 0.07 eV from silica glass's heats of solution on average, and five bind too strongly. That passes the mark of 0.1 eV, but is 64% of their mean size, so it shows little more than that they're small. SiO₂ of ordinary density that was built by bond switching does the same.", "known_errors": "These are in r²SCAN+rVV10, with percentages of the values' mean size. A case's cells scatter by 0.12 eV (33%) on average, as a standard deviation, so a median of five is itself rough. In cells of 22 films, nearly all of light elements, eight k-points, relaxing at the final settings, or single points in a second code (our DFT code) each moved the value by at most 0.006 eV (under 2%) on average, as did eight copies of the cell with one molecule, in the learned potential. A harder search from another seed found a site more than 0.05 eV lower in 1 of 30 cells, by 0.38 eV (57% of that one).", "film_alone": {"atoms_in_a_cell": {"Si": 36, "N": 22, "C": 28, "H": 54}, "density_g_per_cm3": 1.9, "median_gap_at_Γ_eV": {"r²SCAN+rVV10": 3.89, "rev-vdW-DF2": 3.31, "PBE0-D3(BJ)": 5.46, "r²SCAN": 3.99}}, "definitions": "A cell's energy of solution is that of moving one molecule or atom from the vacuum to the lowest site found in that cell, and is negative where it binds. The gas has to stay whole, with no new covalent bond, though it may bind to a metal's ion, and H₂O, NH₃, HF and H₂ to any cation. The potential relaxed it from dozens of starts in each cell, and r²SCAN+rVV10 from the lowest few of those. A real film also has rare sites that cells so small lack, which could hold the first of a gas more tightly. The gas's vibrations are harmonic, with the film held. One whose force constant is negative or under 0.05 eV/Å² is listed as soft, and is raised to that wherever it's used. The film's strain energy is that of its atoms as they stand, with the gas taken away, minus the relaxed film's. Two of the film's atoms count as bonded up to 0.33 Å beyond their covalent radii's sum, but not a metal to a metal, Si or Ge, nor two cations that only share an edge. A bond is listed as broken or made only if their distance also changes by more than 0.5 Å.", "cells_with_a_value": 5, "free_gas_in_r²SCAN+rVV10": {"bonds_Å": [1.111], "wavenumbers_per_cm": [2500]}, "median_energy_of_solution_eV": {"r²SCAN+rVV10": -0.25, "rev-vdW-DF2": -0.24, "PBE0-D3(BJ)": -0.26, "r²SCAN": -0.04}, "methods_with_dispersion_agree": {"on_the_sign": true, "spread_eV": 0.02, "as_a_percent_of_r²SCAN+rVV10's": 8}, "r²SCAN+rVV10's_median_with_the_gas's_zero-point_energy_eV": -0.23, "by_cell": {"cell 1": {"energy_above_the_free_gas_eV": {"r²SCAN+rVV10": -0.25, "rev-vdW-DF2": -0.26, "PBE0-D3(BJ)": -0.26, "r²SCAN": -0.06}, "r²SCAN+rVV10": {"zero-point_energy_above_the_free_gas's_eV": 0.02, "gas's_wavenumbers_per_cm": ["soft", "soft", "soft", 70, 90, 2490], "gas's_bonds_Å": [1.113], "nearest_contacts_Å": "N···H 2.67, N···H 2.95, N···H 2.99, N···H 3.07, N···H 3.07, N···H 3.09", "gas's_Bader_charge": -0.01, "from_its_centre_to_the_untouched_film's_nearest_atom_Å": 2.75, "film's_largest_move_Å": "H 0.05", "film's_strain_energy_eV": 0.0, "film's_bonds_changed": "none", "gas's_atoms_from_its_centre_Å": "N -0.20 -0.15 0.50; N 0.20 0.15 -0.50", "film's_atoms_within_4_Å_of_that_centre": "H 2.73 0.31 0.33; H -2.72 0.26 -0.96; H -2.43 -2.03 -0.14; H -1.98 2.45 1.05; H 1.91 -0.85 2.61; H 2.56 1.91 -1.35; H 0.77 3.22 1.22; H -3.22 0.19 1.59; H -0.28 -0.98 3.47; H -0.58 -3.14 -1.79; H -0.27 -3.69 -0.17; C 3.63 0.60 0.87; H 1.24 2.20 -2.82; H 3.21 -0.92 -1.89; H 0.69 2.07 3.18; C -3.48 0.35 -1.74; H 3.34 0.72 1.93; H -1.52 -2.94 2.18"}}, "cell 2": {"energy_above_the_free_gas_eV": {"r²SCAN+rVV10": -0.26, "rev-vdW-DF2": -0.24, "PBE0-D3(BJ)": -0.26, "r²SCAN": -0.04}, "r²SCAN+rVV10": {"zero-point_energy_above_the_free_gas's_eV": 0.03, "gas's_wavenumbers_per_cm": [40, 60, 80, 110, 130, 2490], "gas's_bonds_Å": [1.112], "nearest_contacts_Å": "N···H 2.65, N···H 2.70, N···H 2.82, N···H 2.83, N···H 2.83, N···H 2.85", "gas's_Bader_charge": -0.03, "from_its_centre_to_the_untouched_film's_nearest_atom_Å": 2.75, "film's_largest_move_Å": "H 0.13", "film's_strain_energy_eV": 0.01, "film's_bonds_changed": "none", "gas's_atoms_from_its_centre_Å": "N 0.26 0.40 -0.28; N -0.26 -0.40 0.28", "film's_atoms_within_4_Å_of_that_centre": "H 0.98 -1.12 -2.40; H -1.87 1.87 1.06; H 2.66 -1.27 -0.14; H -1.61 -2.42 -0.78; H -3.05 0.14 -0.05; H -0.59 2.97 0.56; H 3.09 0.32 -0.76; H -2.10 -1.19 2.28; H -1.65 -2.75 1.05; C -1.57 2.92 1.03; H 0.26 -1.83 2.99; C 3.48 -0.56 -0.24; C 0.64 -2.08 -2.80; N 1.32 -3.18 1.07; H -1.71 -0.71 -3.26; H -2.64 2.14 -1.72; H 3.78 -0.25 0.77; Si -1.23 -2.12 -3.07; C -2.12 -2.89 -1.63"}}, "cell 3": {"energy_above_the_free_gas_eV": {"r²SCAN+rVV10": -0.11, "rev-vdW-DF2": -0.07, "PBE0-D3(BJ)": -0.11, "r²SCAN": 0.14}, "r²SCAN+rVV10": {"zero-point_energy_above_the_free_gas's_eV": 0.03, "gas's_wavenumbers_per_cm": [70, 80, 100, 130, 170, 2490], "gas's_bonds_Å": [1.112], "nearest_contacts_Å": "N···H 2.47, N···H 2.53, N···H 2.57, N···H 2.62, N···H 2.72, N···H 2.73", "gas's_Bader_charge": -0.04, "from_its_centre_to_the_untouched_film's_nearest_atom_Å": 2.2, "film's_largest_move_Å": "H 0.47", "film's_strain_energy_eV": 0.05, "film's_bonds_changed": "none", "gas's_atoms_from_its_centre_Å": "N -0.17 0.53 -0.06; N 0.17 -0.53 0.06", "film's_atoms_within_4_Å_of_that_centre": "H -0.07 0.54 -2.53; H -2.17 -1.35 0.57; H 2.31 0.59 -1.22; H 1.89 1.03 1.65; H -1.12 -2.09 1.73; H -0.53 -2.93 -0.54; H -3.11 0.83 0.37; H -0.45 -1.13 -3.01; C -2.19 -1.87 1.54; H -3.07 -0.65 -1.04; N -1.97 0.96 2.51; H -0.93 3.18 0.44; C 0.00 -0.19 -3.34; N 3.20 -1.59 -0.05; Si 3.24 -0.54 -1.45; C 2.16 1.97 2.14; H 1.22 2.49 2.38; Si -2.85 1.92 1.35; H 1.86 3.19 -0.07; C -1.07 -3.53 -1.28; H -1.54 1.44 3.30; Si -2.65 -0.60 2.86; H 1.62 -3.47 0.98; H -2.72 -0.84 -2.75; C -2.00 3.41 0.54"}}, "cell 4": {"energy_above_the_free_gas_eV": {"r²SCAN+rVV10": -0.16, "rev-vdW-DF2": -0.12, "PBE0-D3(BJ)": -0.14, "r²SCAN": 0.08}, "r²SCAN+rVV10": {"zero-point_energy_above_the_free_gas's_eV": 0.03, "gas's_wavenumbers_per_cm": [60, 80, 90, 100, 140, 2490], "gas's_bonds_Å": [1.112], "nearest_contacts_Å": "N···H 2.57, N···H 2.65, N···H 2.66, N···H 2.69, N···H 2.69, N···H 2.73", "gas's_Bader_charge": -0.03, "from_its_centre_to_the_untouched_film's_nearest_atom_Å": 2.17, "film's_largest_move_Å": "H 0.58", "film's_strain_energy_eV": 0.06, "film's_bonds_changed": "none", "gas's_atoms_from_its_centre_Å": "N -0.44 -0.24 -0.24; N 0.44 0.24 0.24", "film's_atoms_within_4_Å_of_that_centre": "H -0.87 -0.87 2.34; H -1.14 1.20 -2.26; H 1.13 -1.95 -1.65; H 0.69 2.80 -0.39; H -1.31 0.83 2.61; H 1.71 0.93 2.47; H 2.69 1.67 -0.05; H 3.21 -0.24 0.03; C -1.06 -0.11 3.11; H -3.07 1.01 -0.78; Si 0.81 -1.42 -3.00; H -3.17 -1.08 -0.87; C 0.77 3.06 -1.45; C 1.32 0.44 -3.19; H -0.23 2.97 -1.87; Si 2.06 1.98 -2.28; N 3.21 1.82 -0.92; N 3.66 -0.93 -0.57; C -1.45 1.30 -3.30; H -2.90 -2.56 0.04; H 2.23 -2.54 2.04; H 2.32 2.93 1.29; C -1.14 -1.85 -3.31"}}, "cell 5": {"energy_above_the_free_gas_eV": {"r²SCAN+rVV10": -0.3, "rev-vdW-DF2": -0.31, "PBE0-D3(BJ)": -0.31, "r²SCAN": -0.09}, "r²SCAN+rVV10": {"zero-point_energy_above_the_free_gas's_eV": 0.02, "gas's_wavenumbers_per_cm": [40, 40, 60, 70, 80, 2490], "gas's_bonds_Å": [1.112], "nearest_contacts_Å": "N···H 2.77, N···H 2.86, N···H 2.90, N···H 2.96, N···H 2.97, N···H 3.13", "gas's_Bader_charge": -0.02, "from_its_centre_to_the_untouched_film's_nearest_atom_Å": 3.0, "film's_largest_move_Å": "H 0.11", "film's_strain_energy_eV": 0.0, "film's_bonds_changed": "none", "gas's_atoms_from_its_centre_Å": "N 0.33 -0.10 0.44; N -0.33 0.10 -0.44", "film's_atoms_within_4_Å_of_that_centre": "H -1.26 -2.51 1.09; H 2.00 2.26 0.68; H -1.67 2.62 -0.47; H 1.08 0.17 -3.04; H 1.62 0.93 2.66; H 1.88 2.16 -1.60; H 1.44 -3.02 -0.15; H -3.33 0.82 0.11; N -1.89 1.55 2.67; H -1.05 -3.07 -1.66; N -2.15 3.02 0.32; H -0.37 -2.06 3.10; H 0.46 3.11 -2.10; H 3.39 -0.71 1.53; Si -1.53 3.07 1.90; H 1.66 -1.48 -3.31"}}}, "run_times": ["r²SCAN+rVV10 relaxation and vibrations of the free gas, in VASP (2 atoms): 443 s on 16 vCPUs (Intel Xeon).", "single points in r²SCAN+rVV10, then rev-vdW-DF2, then r²SCAN, then PBE0-D3(BJ), in VASP, 16 runs (2 to 142 atoms): 156 to 1,225 s each on 16 vCPUs (AMD EPYC, Intel Xeon).", "r²SCAN+rVV10 relaxation of the film alone, in VASP, 9 runs (140 atoms): 214 to 487 s each on 16 vCPUs (AMD EPYC, Intel Xeon).", "the search for sites and paths with the learned potential PET-MAD-S 1.6, 5 runs (142 atoms): 3,572 to 10,839 s each on 16 vCPUs (AMD EPYC).", "r²SCAN+rVV10 relaxation of the gas at a site, in VASP, 20 runs (142 atoms): 219 to 804 s each on 16 vCPUs (AMD EPYC, Intel Xeon).", "r²SCAN+rVV10 search for the saddle at a top, in VASP, 8 runs (142 atoms): 395 to 1,076 s each on 16 vCPUs (AMD EPYC, Intel Xeon).", "r²SCAN+rVV10 relaxations from both sides of the highest top, in VASP, 5 runs (142 atoms): 1,541 to 2,651 s each on 16 vCPUs (AMD EPYC, Intel Xeon).", "single points in r²SCAN+rVV10, in VASP, 10 runs (140 atoms): 194 to 450 s each on 16 vCPUs (AMD EPYC, Intel Xeon).", "r²SCAN+rVV10 vibrations of the gas in the held film, in VASP, 10 runs (142 atoms): 587 to 1,021 s each on 16 vCPUs (AMD EPYC, Intel Xeon)."]}